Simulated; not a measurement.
{"formula": "K3NaNp2Te6", "space_group": "C2/m", "property": "effective masses", "method": {"name": "r²SCAN+rVV10 without spin–orbit coupling or phonons, as the bare bands' conductivity masses, averaged over each edge's carriers at 300 K", "program": "The DFT code and BoltzTraP2 26.3.1"}, "notes": ["A carrier's mass is the harmonic mean over directions.", "The distance to the next band is the least at one k-point, among the states within 0.1 eV of the edge.", "The masses are averaged over magnetic domains.", "The moments are held in their order, which a real crystal may have lost at 300 K. Another order, even of nearly the same energy, can halve or double a heavy mass.", "Values are capped at 50 mₑ. A heavier mass is only rough, and the interpolation's noise can make it far too light.", "In reality an actinide's 5f bands are much changed by spin–orbit coupling and by correlation, which are left out, so the figures for any edge that is made of them are only a rough guide.", "The remaining notes are on the crystal's structure and ground state.", "A partly filled 5f shell has several states in r²SCAN, and a calculation can end in one that is up to 0.1 eV per atom above the lowest, with another gap and another ranking of the magnetic orders.", "The ground state's moments on neptunium are the spins alone, without the orbital moments that spin–orbit coupling brings. The real moments on neptunium, and their order, may be quite different, or they may vanish.", "With moments on an open 5f shell, the gap in r²SCAN+rVV10 was typically one to two thirds of HSE06's in our tests, both without spin–orbit coupling, which may narrow them.", "With spin–orbit coupling a gap in r²SCAN+rVV10 is usually too narrow, so it needn't be nearer the real one than the gap without.", "r²SCAN+rVV10 can choose the wrong magnetic order, or give one to a crystal that really has none."], "caution": "Some of these results are doubtful; see the notes after them.", "values": {"electron_mass_mₑ": "over 50", "electron_masses_by_direction_mₑ": {"along a": "over 50", "along b": "over 50", "normal to the ab plane": "over 50"}, "electron_density_of_states_mass_mₑ": 15, "effective_density_of_conduction_states_at_300_K_per_cm3": 1.5e+21, "distance_to_the_next_conduction_band_of_its_spin_eV": 0.04, "hole_mass_mₑ": 11, "hole_masses_by_direction_mₑ": {"at 15° from a": 7.6, "along b": 12, "at 15° from the normal to the ab plane": 18}, "hole_density_of_states_mass_mₑ": 7.7, "effective_density_of_valence_states_at_300_K_per_cm3": 5.3e+20, "distance_to_the_next_valence_band_of_its_spin_eV": 0.0}, "structure": {"cell": {"a": 7.874, "b": 13.629, "c": 8.445, "beta": 108.02}, "sites": [["K", "2a", 0, 0, 0], ["K", "4g", 0, 0.3417, 0], ["Na", "2d", 0, 0.5, 0.5], ["Np", "4h", 0, 0.1677, 0.5], ["Te", "4i", 0.2186, 0, 0.7088], ["Te", "8j", 0.2476, 0.3237, 0.7132]], "relaxed_in": "r²SCAN+rVV10", "starting_structure": "a calculated one from the Alexandria database"}, "ground_state": {"method": "r²SCAN+rVV10", "program": "dft", "energy_above_hull_meV_per_atom": 0, "magnetic_order": "antiferromagnetic"}, "notes_on_the_results": {"notes": ["Electrons: 59 mₑ along a, 68 along b and 1500 normal to the ab plane, with a harmonic mean of 93. Their density-of-states mass, with all bands and valleys, is 15.4 mₑ. At the edge's own wavevector, the next band of its spin lies 0.11 eV higher. Among the states within 0.1 eV of the edge, that vertical distance falls to about 0.04 eV.", "The gap of these bands, 0.95 eV, is well under HSE06's, 1.68, so their edges may be other states than the real ones, or have other shapes.", "The magnetic cell is twice as large as the crystal's primitive cell. That folds the bands, so the next band can be the same one, brought from another wavevector.", "The remaining notes are on the crystal's structure and ground state.", "The ground state's band edges weren't searched for again with spin–orbit coupling, so its gap with that may be too wide."], "on_the_method": {"known_error": "We have no test on magnets or on bands as narrow as its electrons' and holes', whose masses depend strongly on the functional, and whose real carriers often hop as small polarons."}}, "run_times": {"this_property": ["r²SCAN+rVV10 single point with band energies, 2 runs (24 atoms, 48 k-points, bands at 42 k-points, spin-polarised): 13 to 15 min each on 16 vCPUs (AMD EPYC).", "r²SCAN+rVV10 single point with band energies, 4 runs (24 atoms, 48 k-points, spin-polarised): from 7.9 min (bands at 42 k-points) to 23 min (bands at 320 k-points) on 32 vCPUs (Intel Xeon), summing to 62 min.", "BoltzTraP2, band interpolation and Boltzmann transport (24 atoms, 34 bands, 289 irreducible k-points): 6 s on 4 vCPUs (AMD EPYC).", "Together these used 41 vCPU-hours."]}}